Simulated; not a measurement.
{"series": "on amorphous SiO₂ with 4.1 OH per nm²: first ZrL₄ binds at O–H and loses L as HL; and in this step the grafted group loses L as HL to another O–H", "what_changes": "the ligand L", "about": "These values are gathered from the members' own records, and the series may have further members that aren't given here. A pair of members is compared in the methods that have both. The methods disagree on it if two put it in opposite orders, each by more than any stated margin, and it's otherwise too close to tell if one is within that margin. Signs are counted likewise. A percentage is null where the mean size is within the margin. Agreement between methods doesn't show that they're right.", "quantities": [{"quantity": "the barrier from the lowest earlier minimum on the surface to the saddle, in eV", "methods_and_checks": ["Plane-wave PAW DFT on slabs in VASP 6.6.1, with no zero-point terms. A learned potential proposed the structures, r²SCAN+rVV10 converged them, and any other method is a single point on those. This sort of step missed our check against measurements. Against 4 measured apparent activation energies, of silanes with silica's OH and of water with Al–CH₃, with zero-point terms added, r²SCAN+rVV10 was off by 0.27 eV on average (31% of their mean size), and too low in 2. On the same structures the error was 0.26 eV (30%) in HSE06-D3(BJ), 0.28 eV (33%) in rev-vdW-DF2, 0.48 eV (56%) in RPBE. Of 5 differences over 0.3 eV between those cases, r²SCAN+rVV10 had the right sign in 3, and was off by 0.45 eV (55%) on average. One reference was measured in supercritical CO₂, and one is our slope through two measured rates. No barrier of a metal precursor, or on a nitride, was checked. As a rough test of energies, one molecule's ligand exchanges in r²SCAN+rVV10 released this share of a whole cycle's measured heat, which includes the film's condensation: 72% for Al₂O₃. These checks, and any counts of repeated searches, are from calculations in our DFT code, another code. On our DFT code's structures for 81 cases, VASP's barriers and energies differed from that code's by a mean 0.016 eV in r²SCAN+rVV10 (1.4% of their mean size), by 0.009 eV or less in HSE06-D3(BJ) and RPBE (under 1%), and by 0.031 eV in rev-vdW-DF2 (3%). In the 38 quickest of 64 cases that were repeated whole, r²SCAN+rVV10's values differed by a median 0.013 eV (1%). But three of those searches ended with another path or site, and had values up to fourfold, or 1.5 eV, apart. RPBE has no dispersion term, so can put a state that dispersion binds, as it does a large adsorbed molecule, far too high. The methods' agreement is therefore also counted without it. A value “on a cluster” is a hybrid's on the slab, corrected to the named method on a cluster that is cut from it, and so isn't independent of that hybrid's."], "members": [{"member": "Br", "note": "Its first exchange was kept to paired silanols, and so may be at another site than that exchange's own record has. It lies at whichever site of one amorphous patch its own search chose, so a difference from another member can be that of their sites.", "r²SCAN+rVV10": 0.69, "CCSD(T) on a cluster": 0.74, "HSE06-D3(BJ)": 0.69, "rev-vdW-DF2": 0.6, "RPBE": 0.82, "ωB97M-V on a cluster": 0.77}, {"member": "I", "note": "Its first exchange was kept to paired silanols, and so may be at another site than that exchange's own record has. It lies at whichever site of one amorphous patch its own search chose, so a difference from another member can be that of their sites.", "r²SCAN+rVV10": 0.76, "CCSD(T) on a cluster": 0.91, "HSE06-D3(BJ)": 0.84, "rev-vdW-DF2": 0.7, "RPBE": 0.64, "ωB97M-V on a cluster": 0.94}, {"member": "NEt₂", "note": "Its own record lists a doubt. Its step draws two distant sites together, and its energies may be far lower at a closer pair. Its first exchange was kept to paired silanols, and so may be at another site than that exchange's own record has. It lies at whichever site of one amorphous patch its own search chose, so a difference from another member can be that of their sites.", "r²SCAN+rVV10": 0.08, "HSE06-D3(BJ)": 0.12, "rev-vdW-DF2": 0.08, "RPBE": 0.17, "ωB97M-V on a cluster": 0.2}], "agreement": {"margin": 0.03, "all methods but CCSD(T) on a cluster and RPBE and ωB97M-V on a cluster": {"on_each_member's_sign": {"agree": 3, "disagree": 0}, "on_each_pair's_order": {"agree": 3, "disagree": 0}}, "all methods": {"on_each_member's_sign": {"agree": 3, "disagree": 0}, "on_each_pair's_order": {"agree": 2, "disagree": 1}}, "HSE06-D3(BJ) against r²SCAN+rVV10": {"on_each_member's_sign": {"agree": 3, "disagree": 0}, "on_each_pair's_order": {"agree": 3, "disagree": 0}, "mean_difference": 0.04, "mean_absolute_difference_as_percent_of_the_mean_size": 7.8, "mean_absolute_difference_in_changes_between_members_as_percent_of_their_mean_size": 11.8}, "rev-vdW-DF2 against r²SCAN+rVV10": {"on_each_member's_sign": {"agree": 3, "disagree": 0}, "on_each_pair's_order": {"agree": 3, "disagree": 0}, "mean_difference": -0.05, "mean_absolute_difference_as_percent_of_the_mean_size": 9.8, "mean_absolute_difference_in_changes_between_members_as_percent_of_their_mean_size": 13.2}, "RPBE against r²SCAN+rVV10": {"on_each_member's_sign": {"agree": 3, "disagree": 0}, "on_each_pair's_order": {"agree": 2, "disagree": 1}, "mean_difference": 0.0333, "mean_absolute_difference_as_percent_of_the_mean_size": 22.2, "mean_absolute_difference_in_changes_between_members_as_percent_of_their_mean_size": 36.8}, "ωB97M-V on a cluster against r²SCAN+rVV10": {"on_each_member's_sign": {"agree": 3, "disagree": 0}, "on_each_pair's_order": {"agree": 3, "disagree": 0}, "mean_difference": 0.127, "mean_absolute_difference_as_percent_of_the_mean_size": 24.8, "mean_absolute_difference_in_changes_between_members_as_percent_of_their_mean_size": 14.7}, "CCSD(T) on a cluster against r²SCAN+rVV10": {"on_each_member's_sign": {"agree": 2, "disagree": 0}, "on_each_pair's_order": {"agree": 1, "disagree": 0}, "mean_difference": 0.1, "mean_absolute_difference_as_percent_of_the_mean_size": 13.8, "mean_absolute_difference_in_changes_between_members_as_percent_of_their_mean_size": 142.9}}}, {"quantity": "the largest rise on the whole way from the reactants to the products, any desorption included, in eV", "methods_and_checks": ["Plane-wave PAW DFT on slabs in VASP 6.6.1, with no zero-point terms. A learned potential proposed the structures, r²SCAN+rVV10 converged them, and any other method is a single point on those. This sort of step missed our check against measurements. Against 4 measured apparent activation energies, of silanes with silica's OH and of water with Al–CH₃, with zero-point terms added, r²SCAN+rVV10 was off by 0.27 eV on average (31% of their mean size), and too low in 2. On the same structures the error was 0.26 eV (30%) in HSE06-D3(BJ), 0.28 eV (33%) in rev-vdW-DF2, 0.48 eV (56%) in RPBE. Of 5 differences over 0.3 eV between those cases, r²SCAN+rVV10 had the right sign in 3, and was off by 0.45 eV (55%) on average. One reference was measured in supercritical CO₂, and one is our slope through two measured rates. No barrier of a metal precursor, or on a nitride, was checked. As a rough test of energies, one molecule's ligand exchanges in r²SCAN+rVV10 released this share of a whole cycle's measured heat, which includes the film's condensation: 72% for Al₂O₃. These checks, and any counts of repeated searches, are from calculations in our DFT code, another code. On our DFT code's structures for 81 cases, VASP's barriers and energies differed from that code's by a mean 0.016 eV in r²SCAN+rVV10 (1.4% of their mean size), by 0.009 eV or less in HSE06-D3(BJ) and RPBE (under 1%), and by 0.031 eV in rev-vdW-DF2 (3%). In the 38 quickest of 64 cases that were repeated whole, r²SCAN+rVV10's values differed by a median 0.013 eV (1%). But three of those searches ended with another path or site, and had values up to fourfold, or 1.5 eV, apart. RPBE has no dispersion term, so can put a state that dispersion binds, as it does a large adsorbed molecule, far too high. The methods' agreement is therefore also counted without it. A value “on a cluster” is a hybrid's on the slab, corrected to the named method on a cluster that is cut from it, and so isn't independent of that hybrid's."], "members": [{"member": "Br", "note": "Its first exchange was kept to paired silanols, and so may be at another site than that exchange's own record has. It lies at whichever site of one amorphous patch its own search chose, so a difference from another member can be that of their sites.", "r²SCAN+rVV10": 0.95, "CCSD(T) on a cluster": 0.88, "HSE06-D3(BJ)": 0.92, "rev-vdW-DF2": 0.81, "RPBE": 0.82, "ωB97M-V on a cluster": 0.9}, {"member": "I", "note": "Its first exchange was kept to paired silanols, and so may be at another site than that exchange's own record has. It lies at whichever site of one amorphous patch its own search chose, so a difference from another member can be that of their sites.", "r²SCAN+rVV10": 0.76, "CCSD(T) on a cluster": 0.91, "HSE06-D3(BJ)": 0.84, "rev-vdW-DF2": 0.7, "RPBE": 0.64, "ωB97M-V on a cluster": 0.94}, {"member": "NEt₂", "note": "Its own record lists a doubt. Its step draws two distant sites together, and its energies may be far lower at a closer pair. Its first exchange was kept to paired silanols, and so may be at another site than that exchange's own record has. It lies at whichever site of one amorphous patch its own search chose, so a difference from another member can be that of their sites.", "r²SCAN+rVV10": 0.51, "HSE06-D3(BJ)": 0.42, "rev-vdW-DF2": 0.44, "RPBE": 0.17, "ωB97M-V on a cluster": 0.5}], "agreement": {"margin": 0.03, "all methods but CCSD(T) on a cluster and RPBE and ωB97M-V on a cluster": {"on_each_member's_sign": {"agree": 3, "disagree": 0}, "on_each_pair's_order": {"agree": 3, "disagree": 0}}, "all methods": {"on_each_member's_sign": {"agree": 3, "disagree": 0}, "on_each_pair's_order": {"agree": 2, "disagree": 1}}, "HSE06-D3(BJ) against r²SCAN+rVV10": {"on_each_member's_sign": {"agree": 3, "disagree": 0}, "on_each_pair's_order": {"agree": 3, "disagree": 0}, "mean_difference": -0.0133, "mean_absolute_difference_as_percent_of_the_mean_size": 9.0, "mean_absolute_difference_in_changes_between_members_as_percent_of_their_mean_size": 38.6}, "rev-vdW-DF2 against r²SCAN+rVV10": {"on_each_member's_sign": {"agree": 3, "disagree": 0}, "on_each_pair's_order": {"agree": 3, "disagree": 0}, "mean_difference": -0.09, "mean_absolute_difference_as_percent_of_the_mean_size": 12.2, "mean_absolute_difference_in_changes_between_members_as_percent_of_their_mean_size": 18.2}, "RPBE against r²SCAN+rVV10": {"on_each_member's_sign": {"agree": 3, "disagree": 0}, "on_each_pair's_order": {"agree": 3, "disagree": 0}, "mean_difference": -0.197, "mean_absolute_difference_as_percent_of_the_mean_size": 26.6, "mean_absolute_difference_in_changes_between_members_as_percent_of_their_mean_size": 50.0}, "ωB97M-V on a cluster against r²SCAN+rVV10": {"on_each_member's_sign": {"agree": 3, "disagree": 0}, "on_each_pair's_order": {"agree": 2, "disagree": 1}, "mean_difference": 0.04, "mean_absolute_difference_as_percent_of_the_mean_size": 10.8, "mean_absolute_difference_in_changes_between_members_as_percent_of_their_mean_size": 52.3}, "CCSD(T) on a cluster against r²SCAN+rVV10": {"on_each_member's_sign": {"agree": 2, "disagree": 0}, "on_each_pair's_order": {"agree": 0, "disagree": 0, "too_close_to_tell": 1}, "mean_difference": 0.04, "mean_absolute_difference_as_percent_of_the_mean_size": 12.9, "mean_absolute_difference_in_changes_between_members_as_percent_of_their_mean_size": 115.8}}}, {"quantity": "the reaction energy, in eV", "methods_and_checks": ["Plane-wave PAW DFT on slabs in VASP 6.6.1, with no zero-point terms. A learned potential proposed the structures, r²SCAN+rVV10 converged them, and any other method is a single point on those. This sort of step missed our check against measurements. Against 4 measured apparent activation energies, of silanes with silica's OH and of water with Al–CH₃, with zero-point terms added, r²SCAN+rVV10 was off by 0.27 eV on average (31% of their mean size), and too low in 2. On the same structures the error was 0.26 eV (30%) in HSE06-D3(BJ), 0.28 eV (33%) in rev-vdW-DF2, 0.48 eV (56%) in RPBE. Of 5 differences over 0.3 eV between those cases, r²SCAN+rVV10 had the right sign in 3, and was off by 0.45 eV (55%) on average. One reference was measured in supercritical CO₂, and one is our slope through two measured rates. No barrier of a metal precursor, or on a nitride, was checked. As a rough test of energies, one molecule's ligand exchanges in r²SCAN+rVV10 released this share of a whole cycle's measured heat, which includes the film's condensation: 72% for Al₂O₃. These checks, and any counts of repeated searches, are from calculations in our DFT code, another code. On our DFT code's structures for 81 cases, VASP's barriers and energies differed from that code's by a mean 0.016 eV in r²SCAN+rVV10 (1.4% of their mean size), by 0.009 eV or less in HSE06-D3(BJ) and RPBE (under 1%), and by 0.031 eV in rev-vdW-DF2 (3%). In the 38 quickest of 64 cases that were repeated whole, r²SCAN+rVV10's values differed by a median 0.013 eV (1%). But three of those searches ended with another path or site, and had values up to fourfold, or 1.5 eV, apart. RPBE has no dispersion term, so can put a state that dispersion binds, as it does a large adsorbed molecule, far too high. The methods' agreement is therefore also counted without it. A value “on a cluster” is a hybrid's on the slab, corrected to the named method on a cluster that is cut from it, and so isn't independent of that hybrid's."], "members": [{"member": "Br", "note": "Its first exchange was kept to paired silanols, and so may be at another site than that exchange's own record has. It lies at whichever site of one amorphous patch its own search chose, so a difference from another member can be that of their sites.", "r²SCAN+rVV10": 0.88, "HSE06-D3(BJ)": 0.8, "rev-vdW-DF2": 0.69, "RPBE": 0.14}, {"member": "I", "note": "Its first exchange was kept to paired silanols, and so may be at another site than that exchange's own record has. It lies at whichever site of one amorphous patch its own search chose, so a difference from another member can be that of their sites.", "r²SCAN+rVV10": 0.72, "CCSD(T) on a cluster": 0.75, "HSE06-D3(BJ)": 0.84, "rev-vdW-DF2": 0.62, "RPBE": 0.02, "ωB97M-V on a cluster": 0.77}, {"member": "NEt₂", "note": "Its own record lists a doubt. Its step draws two distant sites together, and its energies may be far lower at a closer pair. In RPBE another of its products lies lower. Its first exchange was kept to paired silanols, and so may be at another site than that exchange's own record has. It lies at whichever site of one amorphous patch its own search chose, so a difference from another member can be that of their sites.", "r²SCAN+rVV10": -0.16, "HSE06-D3(BJ)": -0.21, "rev-vdW-DF2": -0.2, "RPBE": -1.05}], "agreement": {"margin": 0.03, "all methods but RPBE and CCSD(T) on a cluster and ωB97M-V on a cluster": {"on_each_member's_sign": {"agree": 3, "disagree": 0}, "on_each_pair's_order": {"agree": 2, "disagree": 1}}, "all methods": {"on_each_member's_sign": {"agree": 2, "disagree": 0, "too_close_to_tell": 1}, "on_each_pair's_order": {"agree": 2, "disagree": 1}}, "HSE06-D3(BJ) against r²SCAN+rVV10": {"on_each_member's_sign": {"agree": 3, "disagree": 0}, "on_each_pair's_order": {"agree": 2, "disagree": 1}, "mean_difference": -0.00333, "mean_absolute_difference_as_percent_of_the_mean_size": 14.2, "mean_absolute_difference_in_changes_between_members_as_percent_of_their_mean_size": 19.2}, "rev-vdW-DF2 against r²SCAN+rVV10": {"on_each_member's_sign": {"agree": 3, "disagree": 0}, "on_each_pair's_order": {"agree": 3, "disagree": 0}, "mean_difference": -0.11, "mean_absolute_difference_as_percent_of_the_mean_size": 18.8, "mean_absolute_difference_in_changes_between_members_as_percent_of_their_mean_size": 14.4}, "RPBE against r²SCAN+rVV10": {"on_each_member's_sign": {"agree": 2, "disagree": 0, "too_close_to_tell": 1}, "on_each_pair's_order": {"agree": 3, "disagree": 0}, "mean_difference": -0.777, "mean_absolute_difference_as_percent_of_the_mean_size": 132.4, "mean_absolute_difference_in_changes_between_members_as_percent_of_their_mean_size": 18.3}}}]}